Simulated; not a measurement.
{"formula": "Sr4Nb2O9", "space_group": "P6_3/m", "property": "surface energy and band edges", "of": {"face": "(1 0 -1 0)", "termination": "half a plane of Sr, with O at 0.19 Å beneath it as cut"}, "method": {"name": "r²SCAN on a slab", "program": "dft"}, "notes": ["The cut leaves half of one plane on each side, and a face that ends in a whole plane can have very different values.", "The cut breaks 21.7 Sr–O (2.46 to 2.96 Å) bonds per nm², for the two new faces together.", "The slab is bare and stoichiometric. A learned potential (PET-OMat) chose its cut and starting positions, from which r²SCAN relaxed it, with its middle held.", "The remaining notes are on the crystal's structure and ground state.", "In a wide-gap oxide of Ti, V, Nb, Ta, Mo or W, the gap in r²SCAN is typically 0 to 15% below the measured edge of absorption, by our tests."], "caution": "Some of these results are doubtful; see the notes after them.", "structure": {"cell": {"a": 5.883, "c": 15.692}, "sites": [["Sr", "2a", 0, 0, 0.25], ["Sr", "2b", 0, 0, 0], ["Sr", "4f", "1/3", "2/3", 0.1389], ["Nb", "4f", "1/3", "2/3", 0.6542], ["O", "6h", 0.448, 0.0374, 0.25], ["O", "12i", 0.0826, 0.3501, 0.6032]], "relaxed_in": "r²SCAN", "starting_structure": "a calculated one from the Materials Project", "slab": {"atoms": 90, "thickness_A": 15.3, "surface_cell": {"a": 5.88, "b": 15.69, "gamma": 90.0}}}, "values": {"surface_energy_J_per_m2": null, "ionisation_energy_eV": null, "electron_affinity_eV": null}, "ground_state": {"method": "r²SCAN", "program": "dft", "energy_above_hull_meV_per_atom": 0, "magnetic_order": "none"}, "notes_on_the_results": {"notes": ["More than 3.5 Å below the face, neighbouring atoms move 0.7 Å against each other as the slab relaxes, so it may no longer be a piece of this crystal. So its figures are unreliable, and none is given as a value.", "The remaining notes are on the crystal's structure and ground state.", "The crystal's relaxation began in space group P-1 with 30 atoms in the primitive cell, and ended within 0.03 Å of the higher symmetry of space group P6_3/m."], "on_the_method": {"known_error": "None applies, since it gives no value."}}, "run_times": {"this_property": ["The learned potential PET-OMat, first guess at the structure, which DFT may not use (30 atoms): 10 s on 4 vCPUs (AMD EPYC).", "The learned potential PET-OMat, screening and relaxations of candidate slabs, 5 runs: from 4.0 min (at most 128 atoms, 1 face) to 9.8 min (at most 200 atoms, 3 faces) on 16 vCPUs, summing to 32 min.", "r²SCAN relaxation in a fixed cell (60 atoms, 6 k-points, cell with vacuum, 7 steps): 26 s on 16 vCPUs (AMD EPYC).", "r²SCAN single point, 3 runs: from 29 s (30 atoms, 40 k-points) to 83 s (60 atoms, 16 k-points) on 4 vCPUs (Intel Xeon 6975P-C), summing to 2.9 min.", "r²SCAN relaxation in a fixed cell, 6 runs (cell with vacuum): from 57 s (90 atoms, 3 k-points, 9 steps) to 2.3 min (150 atoms, 3 k-points, 13 steps) on 16 vCPUs (AMD EPYC), summing to 9.0 min.", "r²SCAN single point, 13 runs: from 11 s (30 atoms, 40 k-points) to 16 min (150 atoms, 40 k-points, cell with vacuum) on 16 vCPUs (AMD EPYC), summing to 30 min.", "r²SCAN single point with band energies, 4 runs: from 11 s (30 atoms, 24 k-points, bands at 1 k-point) to 4.1 min (150 atoms, 8 k-points, bands at 14 k-points, cell with vacuum) on 16 vCPUs (AMD EPYC), summing to 9.5 min.", "r²SCAN single point with band energies (30 atoms, 16 k-points, bands at 1 k-point): 16 s on 4 vCPUs (AMD EPYC).", "HSE06 single point with band energies (30 atoms, 16 k-points, bands at 1 k-point): 27 s on 16 vCPUs (AMD EPYC).", "HSE06 single point, 2 runs (cell with vacuum): 80 s (60 atoms, 6 k-points) and 91 s (90 atoms, 3 k-points) on 16 vCPUs (AMD EPYC).", "Together these used 23 vCPU-hours.", "These runs were for 5 cuts of its faces together."]}}